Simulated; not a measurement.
{"material": "amorphous AlDyO₃ on GaN", "family": "amorphous insulators on GaN and silicon carbide", "design": {"channel": "GaN", "host": "Al", "guest": "Dy", "share": 0.5, "nitrogen": 0}, "what": "one periodic stack of amorphous AlDyO₃ and GaN(0001), with two interfaces", "formula": "Al23Dy23Ga120H18N120O78", "method": "Quenched from the melt with the learned potential PET-MAD, and partly relaxed in r²SCAN (our DFT code) with the channel's inner planes held. The barriers use this stack's line-up, HSE06 edges for the channel, and dielectric-dependent PBE0 edges for the vibrating glass. The channel is two mirrored halves, whose backs are capped with hydrogen and face each other across a gap.", "check_against_measurements": {"summary": "Barriers for holes were compared with 18 photoemission values from three groups, mostly of simple oxides on GaN. A change of insulator within one group's values was 0.63 eV off, against 1.03 eV for predicting no change, but among the metal oxides alone it was hardly better than predicting no change. Barriers for electrons failed the same check (1.6 eV off, no better than no change), and oxynitrides, the interface's own dipole and the other properties are unchecked.", "properties": {"barrier for holes": {"bar": "missed, with an error in a change of 0.63 eV, where 0.5 was allowed and predicting no change gives 1.03", "least_change_taken_as_resolved": "0.65 eV"}}, "failed": {"barrier for electrons": "an error in a change of 1.63 eV, against a bar of 0.50 and 1.60 for predicting no change"}}, "known_limit": "Against 12 measured cases on GaN and SiC, ten of this method's conduction edges were within about 0.8 eV, as often high as low. MgO's was about 3 eV too low, and that of an oxide of Al and Ti 1.5 eV too high. So a change in the barrier for electrons between insulators was no better than predicting none. Where our DFT code holds a lanthanide's 4f shell in the core, it uses pslibrary's PAW files with an added f projector. That projector was set by agreement with VASP, so a repeat in VASP isn't wholly independent.", "caveats": ["The learned potential treated Dy as Y. DFT has Dy with its 4f shell in the core, so the edges leave out any 4f levels.", "By our own rule, a cell is partly crystallised if its cations' strongest Bragg peak is over half a perfect crystal's. Glassy ones have 0.15 to 0.4 of it, and some lie between.", "The hybrid's gaps of these glasses can miss those of real films by about 2 eV either way. Silica's is 9.9 eV against a measured 8.9 (Afanas'ev and Stesmans, 2000), and MgO's barriers on GaN are 2.3 eV for holes and 0.1 for electrons, against a measured 1.2 and 2.8 (Supardan and colleagues, 2019)."], "against_photoemission": "This very pair wasn't compared. In the check's Al₂O₃ on GaN, the insulator's conduction edge over the channel's valence edge is 0.13 eV above the median of 3 series of measurements (whose values span 0.8 eV), and the barrier for holes is within 0.1 eV of the median of 2 series of measurements (whose values span 0.8 eV). In the check's Al₀.₆₄Ti₀.₃₆O₁.₆₈ on GaN, the insulator's conduction edge over the channel's valence edge is 1.55 eV above one group's measured value, and the barrier for holes is 0.66 eV above one group's measured value. This design may miss by another amount.", "quench_ps": 13.8, "partly_crystallised": false, "strongest_bragg_peak_of_the_cations": 0.166, "barriers_ev": {"electrons": 1.964, "holes": 1.182}, "r2scan_gap_at_one_k_point_ev": 2.377, "largest_force_left_ev_angstrom": 0.032, "structure_from_learned_potential": {"lattice_angstrom": [[9.567, 5.524, 0.0], [-9.567, 5.524, 0.0], [0.0, 0.0, 46.446]], "sites_fractional": [["Ga", 0.999, 0.4979, 0.6055], ["Ga", 0.1737, 0.8405, 0.6051], ["Ga", 0.0045, 0.0039, 0.6023], ["Ga", 0.1706, 0.3359, 0.601], ["Ga", 0.3391, 0.6707, 0.6065], ["Ga", 0.3383, 0.1669, 0.6012], ["Ga", 0.5014, 0.4999, 0.6034], ["Ga", 0.6723, 0.8345, 0.604], ["Ga", 0.5063, 0.0044, 0.6066], ["Ga", 0.6695, 0.3405, 0.6053], ["Ga", 0.8374, 0.6673, 0.6036], ["Ga", 0.8363, 0.1676, 0.6023], ["N", 0.1689, 0.6685, 0.5926], ["N", 0.3395, 0.0009, 0.5899], ["N", 0.1707, 0.1674, 0.5888], ["N", 0.3369, 0.5051, 0.5904], ["N", 0.5052, 0.8372, 0.5917], ["N", 0.5034, 0.3353, 0.5894], ["N", 0.6682, 0.6658, 0.5902], ["N", 0.8362, 0.0009, 0.5893], ["N", 0.6698, 0.1714, 0.5913], ["N", 0.8376, 0.5025, 0.59], ["N", 0.0057, 0.8368, 0.5907], ["N", 0.0035, 0.3361, 0.5896], ["Ga", 0.1669, 0.6666, 0.5494], ["Ga", 0.3343, 0.9993, 0.5481], ["Ga", 0.167, 0.1663, 0.5471], ["Ga", 0.3344, 0.5017, 0.5481], ["Ga", 0.5005, 0.8341, 0.5491], ["Ga", 0.5013, 0.334, 0.5478], ["Ga", 0.6669, 0.6666, 0.5482], ["Ga", 0.8332, 0.9998, 0.5476], ["Ga", 0.6661, 0.1671, 0.5488], ["Ga", 0.8339, 0.5, 0.5483], ["Ga", 0.0011, 0.8335, 0.5483], ["Ga", 0.0001, 0.3342, 0.5477], ["N", 0.0, 0.5, 0.5344], ["N", 0.1667, 0.8333, 0.5344], ["N", 0.0, 0.0, 0.5344], ["N", 0.1667, 0.3333, 0.5344], ["N", 0.3333, 0.6667, 0.5344], ["N", 0.3333, 0.1667, 0.5344], ["N", 0.5, 0.5, 0.5344], ["N", 0.6667, 0.8333, 0.5344], ["N", 0.5, 0.0, 0.5344], ["N", 0.6667, 0.3333, 0.5344], ["N", 0.8333, 0.6667, 0.5344], ["N", 0.8333, 0.1667, 0.5344], ["Ga", 0.0, 0.5, 0.4923], ["Ga", 0.1667, 0.8333, 0.4923], ["Ga", 0.0, 0.0, 0.4923], ["Ga", 0.1667, 0.3333, 0.4923], ["Ga", 0.3333, 0.6667, 0.4923], ["Ga", 0.3333, 0.1667, 0.4923], ["Ga", 0.5, 0.5, 0.4923], ["Ga", 0.6667, 0.8333, 0.4923], ["Ga", 0.5, 0.0, 0.4923], ["Ga", 0.6667, 0.3333, 0.4923], ["Ga", 0.8333, 0.6667, 0.4923], ["Ga", 0.8333, 0.1667, 0.4923], ["N", 0.1667, 0.6667, 0.4785], ["N", 0.3333, 1.0, 0.4785], ["N", 0.1667, 0.1667, 0.4785], ["N", 0.3333, 0.5, 0.4785], ["N", 0.5, 0.8333, 0.4785], ["N", 0.5, 0.3333, 0.4785], ["N", 0.6667, 0.6667, 0.4785], ["N", 0.8333, 1.0, 0.4785], ["N", 0.6667, 0.1667, 0.4785], ["N", 0.8333, 0.5, 0.4785], ["N", 0.0, 0.8333, 0.4785], ["N", 1.0, 0.3333, 0.4785], ["Ga", 0.1667, 0.6667, 0.4363], ["Ga", 0.3333, 1.0, 0.4363], ["Ga", 0.1667, 0.1667, 0.4363], ["Ga", 0.3333, 0.5, 0.4363], ["Ga", 0.5, 0.8333, 0.4363], ["Ga", 0.5, 0.3333, 0.4363], ["Ga", 0.6667, 0.6667, 0.4363], ["Ga", 0.8333, 1.0, 0.4363], ["Ga", 0.6667, 0.1667, 0.4363], ["Ga", 0.8333, 0.5, 0.4363], ["Ga", 0.0, 0.8333, 0.4363], ["Ga", 1.0, 0.3333, 0.4363], ["N", 0.0, 0.5, 0.4226], ["N", 0.1667, 0.8333, 0.4226], ["N", 0.0, 0.0, 0.4226], ["N", 0.1667, 0.3333, 0.4226], ["N", 0.3333, 0.6667, 0.4226], ["N", 0.3333, 0.1667, 0.4226], ["N", 0.5, 0.5, 0.4226], ["N", 0.6667, 0.8333, 0.4226], ["N", 0.5, 0.0, 0.4226], ["N", 0.6667, 0.3333, 0.4226], ["N", 0.8333, 0.6667, 0.4226], ["N", 0.8333, 0.1667, 0.4226], ["Ga", 0.0, 0.5, 0.3804], ["Ga", 0.1667, 0.8333, 0.3804], ["Ga", 0.0, 0.0, 0.3804], ["Ga", 0.1667, 0.3333, 0.3804], ["Ga", 0.3333, 0.6667, 0.3804], ["Ga", 0.3333, 0.1667, 0.3804], ["Ga", 0.5, 0.5, 0.3804], ["Ga", 0.6667, 0.8333, 0.3804], ["Ga", 0.5, 0.0, 0.3804], ["Ga", 0.6667, 0.3333, 0.3804], ["Ga", 0.8333, 0.6667, 0.3804], ["Ga", 0.8333, 0.1667, 0.3804], ["N", 0.1667, 0.6667, 0.3666], ["N", 0.3333, 1.0, 0.3666], ["N", 0.1667, 0.1667, 0.3666], ["N", 0.3333, 0.5, 0.3666], ["N", 0.5, 0.8333, 0.3666], ["N", 0.5, 0.3333, 0.3666], ["N", 0.6667, 0.6667, 0.3666], ["N", 0.8333, 1.0, 0.3666], ["N", 0.6667, 0.1667, 0.3666], ["N", 0.8333, 0.5, 0.3666], ["N", 0.0, 0.8333, 0.3666], ["N", 1.0, 0.3333, 0.3666], ["H", 0.3333, 1.0, 0.3447], ["H", 0.1667, 0.1667, 0.3447], ["H", 0.3333, 0.5, 0.3447], ["H", 0.5, 0.8333, 0.3447], ["H", 0.6667, 0.6667, 0.3447], ["H", 0.6667, 0.1667, 0.3447], ["H", 0.8333, 0.5, 0.3447], ["H", 0.0, 0.8333, 0.3447], ["H", 1.0, 0.3333, 0.3447], ["Ga", 0.0014, 0.506, 0.9991], ["Ga", 0.1677, 0.8372, 0.0019], ["Ga", 0.9994, 0.0045, 0.0009], ["Ga", 0.1747, 0.3378, 0.9943], ["Ga", 0.3336, 0.6634, 0.0004], ["Ga", 0.3354, 0.1652, 0.0003], ["Ga", 0.5034, 0.5007, 0.0011], ["Ga", 0.6665, 0.8348, 0.0012], ["Ga", 0.5011, 0.9962, 0.0004], ["Ga", 0.6685, 0.3347, 1.0], ["Ga", 0.8278, 0.6694, 0.0029], ["Ga", 0.8327, 0.1704, 0.9999], ["N", 0.1694, 0.6699, 0.0136], ["N", 0.3356, 0.9998, 0.0145], ["N", 0.1693, 0.1713, 0.0126], ["N", 0.3345, 0.4979, 0.0134], ["N", 0.499, 0.8298, 0.0148], ["N", 0.5001, 0.3323, 0.0138], ["N", 0.6639, 0.6684, 0.0154], ["N", 0.8331, 0.0027, 0.0139], ["N", 0.665, 0.1669, 0.014], ["N", 0.8341, 0.503, 0.0141], ["N", 0.9991, 0.8364, 0.0147], ["N", 0.0063, 0.3389, 0.0111], ["Ga", 0.1672, 0.6669, 0.0559], ["Ga", 0.3341, 0.0003, 0.0562], ["Ga", 0.1676, 0.1687, 0.0551], ["Ga", 0.3327, 0.4988, 0.0554], ["Ga", 0.4996, 0.8327, 0.0562], ["Ga", 0.5001, 0.333, 0.0559], ["Ga", 0.6658, 0.6668, 0.0569], ["Ga", 0.8333, 0.0005, 0.056], ["Ga", 0.6664, 0.1666, 0.0558], ["Ga", 0.8337, 0.4998, 0.056], ["Ga", 0.0002, 0.8342, 0.0565], ["Ga", 0.0022, 0.3344, 0.0545], ["N", 0.0, 0.5, 0.0697], ["N", 0.1667, 0.8333, 0.0697], ["N", 0.0, 0.0, 0.0697], ["N", 0.1667, 0.3333, 0.0697], ["N", 0.3333, 0.6667, 0.0697], ["N", 0.3333, 0.1667, 0.0697], ["N", 0.5, 0.5, 0.0697], ["N", 0.6667, 0.8333, 0.0697], ["N", 0.5, 0.0, 0.0697], ["N", 0.6667, 0.3333, 0.0697], ["N", 0.8333, 0.6667, 0.0697], ["N", 0.8333, 0.1667, 0.0697], ["Ga", 0.0, 0.5, 0.1118], ["Ga", 0.1667, 0.8333, 0.1118], ["Ga", 0.0, 0.0, 0.1118], ["Ga", 0.1667, 0.3333, 0.1118], ["Ga", 0.3333, 0.6667, 0.1118], ["Ga", 0.3333, 0.1667, 0.1118], ["Ga", 0.5, 0.5, 0.1118], ["Ga", 0.6667, 0.8333, 0.1118], ["Ga", 0.5, 0.0, 0.1118], ["Ga", 0.6667, 0.3333, 0.1118], ["Ga", 0.8333, 0.6667, 0.1118], ["Ga", 0.8333, 0.1667, 0.1118], ["N", 0.1667, 0.6667, 0.1256], ["N", 0.3333, 1.0, 0.1256], ["N", 0.1667, 0.1667, 0.1256], ["N", 0.3333, 0.5, 0.1256], ["N", 0.5, 0.8333, 0.1256], ["N", 0.5, 0.3333, 0.1256], ["N", 0.6667, 0.6667, 0.1256], ["N", 0.8333, 1.0, 0.1256], ["N", 0.6667, 0.1667, 0.1256], ["N", 0.8333, 0.5, 0.1256], ["N", 0.0, 0.8333, 0.1256], ["N", 1.0, 0.3333, 0.1256], ["Ga", 0.1667, 0.6667, 0.1678], ["Ga", 0.3333, 1.0, 0.1678], ["Ga", 0.1667, 0.1667, 0.1678], ["Ga", 0.3333, 0.5, 0.1678], ["Ga", 0.5, 0.8333, 0.1678], ["Ga", 0.5, 0.3333, 0.1678], ["Ga", 0.6667, 0.6667, 0.1678], ["Ga", 0.8333, 1.0, 0.1678], ["Ga", 0.6667, 0.1667, 0.1678], ["Ga", 0.8333, 0.5, 0.1678], ["Ga", 0.0, 0.8333, 0.1678], ["Ga", 1.0, 0.3333, 0.1678], ["N", 0.0, 0.5, 0.1815], ["N", 0.1667, 0.8333, 0.1815], ["N", 0.0, 0.0, 0.1815], ["N", 0.1667, 0.3333, 0.1815], ["N", 0.3333, 0.6667, 0.1815], ["N", 0.3333, 0.1667, 0.1815], ["N", 0.5, 0.5, 0.1815], ["N", 0.6667, 0.8333, 0.1815], ["N", 0.5, 0.0, 0.1815], ["N", 0.6667, 0.3333, 0.1815], ["N", 0.8333, 0.6667, 0.1815], ["N", 0.8333, 0.1667, 0.1815], ["Ga", 0.0, 0.5, 0.2237], ["Ga", 0.1667, 0.8333, 0.2237], ["Ga", 0.0, 0.0, 0.2237], ["Ga", 0.1667, 0.3333, 0.2237], ["Ga", 0.3333, 0.6667, 0.2237], ["Ga", 0.3333, 0.1667, 0.2237], ["Ga", 0.5, 0.5, 0.2237], ["Ga", 0.6667, 0.8333, 0.2237], ["Ga", 0.5, 0.0, 0.2237], ["Ga", 0.6667, 0.3333, 0.2237], ["Ga", 0.8333, 0.6667, 0.2237], ["Ga", 0.8333, 0.1667, 0.2237], ["N", 0.1667, 0.6667, 0.2375], ["N", 0.3333, 1.0, 0.2375], ["N", 0.1667, 0.1667, 0.2375], ["N", 0.3333, 0.5, 0.2375], ["N", 0.5, 0.8333, 0.2375], ["N", 0.5, 0.3333, 0.2375], ["N", 0.6667, 0.6667, 0.2375], ["N", 0.8333, 1.0, 0.2375], ["N", 0.6667, 0.1667, 0.2375], ["N", 0.8333, 0.5, 0.2375], ["N", 0.0, 0.8333, 0.2375], ["N", 1.0, 0.3333, 0.2375], ["H", 0.3333, 1.0, 0.2594], ["H", 0.1667, 0.1667, 0.2594], ["H", 0.3333, 0.5, 0.2594], ["H", 0.5, 0.8333, 0.2594], ["H", 0.6667, 0.6667, 0.2594], ["H", 0.6667, 0.1667, 0.2594], ["H", 0.8333, 0.5, 0.2594], ["H", 0.0, 0.8333, 0.2594], ["H", 1.0, 0.3333, 0.2594], ["Al", 0.8397, 0.5542, 0.8331], ["O", 0.5427, 0.6135, 0.6987], ["O", 0.2594, 0.5034, 0.8996], ["O", 0.1833, 0.0265, 0.9107], ["O", 0.6802, 0.943, 0.712], ["Dy", 0.0578, 0.4315, 0.8638], ["O", 0.1718, 0.8984, 0.8318], ["Dy", 0.1711, 0.2509, 0.9026], ["O", 0.3396, 0.1671, 0.6419], ["O", 0.1777, 0.9645, 0.7666], ["Dy", 0.0728, 0.5079, 0.7385], ["Al", 0.4227, 0.2309, 0.7087], ["O", 0.7763, 0.8578, 0.8287], ["O", 0.1624, 0.1816, 0.7939], ["Dy", 0.1188, 0.8424, 0.877], ["O", 0.6582, 0.8276, 0.9608], ["Al", 0.7366, 0.4098, 0.7319], ["O", 0.3446, 0.6779, 0.6464], ["O", 0.9972, 0.6995, 0.9142], ["O", 0.3081, 0.2846, 0.6917], ["O", 0.8618, 0.3962, 0.7099], ["O", 0.5146, 0.7846, 0.8672], ["O", 0.8648, 0.783, 0.762], ["O", 0.9259, 0.4486, 0.9007], ["O", 0.0197, 0.2233, 0.6908], ["O", 0.2659, 0.5521, 0.8376], ["O", 0.8446, 0.8086, 0.6927], ["Al", 0.3534, 0.0263, 0.659], ["Dy", 0.1644, 0.6166, 0.9217], ["Al", 0.9726, 0.6921, 0.9507], ["Dy", 0.6619, 0.5425, 0.673], ["O", 0.4067, 0.995, 0.8775], ["O", 0.1624, 0.6722, 0.874], ["Al", 0.5538, 0.373, 0.7781], ["Dy", 0.3027, 0.3623, 0.8252], ["O", 0.0071, 0.5573, 0.9606], ["Al", 0.1649, 0.2769, 0.7133], ["O", 0.0105, 0.021, 0.9603], ["O", 0.3941, 0.7845, 0.7111], ["Dy", 0.5309, 0.7828, 0.6767], ["O", 0.4784, 0.9798, 0.7521], ["Al", 0.0083, 0.1742, 0.6557], ["O", 0.1354, 0.2832, 0.8588], ["Dy", 0.8353, 0.0143, 0.9323], ["O", 0.4909, 0.5353, 0.8598], ["Al", 0.6845, 0.6874, 0.9368], ["O", 0.3764, 0.8147, 0.9166], ["O", 0.6593, 0.5119, 0.7506], ["Dy", 0.1588, 0.6695, 0.6662], ["Al", 0.1521, 0.0088, 0.9479], ["O", 0.2197, 0.3647, 0.9551], ["Dy", 0.5264, 0.3672, 0.8766], ["O", 0.9554, 0.4782, 0.8284], ["Al", 0.0272, 0.1834, 0.772], ["Dy", 0.9842, 0.9042, 0.8], ["O", 0.4434, 0.4425, 0.7871], ["Dy", 0.7767, 0.2631, 0.9253], ["O", 0.3576, 0.0575, 0.6966], ["O", 0.8423, 0.6892, 0.6429], ["O", 0.6034, 0.3543, 0.7023], ["O", 0.8176, 0.1656, 0.9611], ["Al", 0.8198, 0.6135, 0.7741], ["Dy", 0.4641, 0.5532, 0.7435], ["O", 0.9907, 0.4854, 0.6455], ["O", 0.6972, 0.5406, 0.9147], ["Dy", 0.2506, 0.856, 0.7361], ["Al", 0.3279, 0.3137, 0.6546], ["O", 0.886, 0.51, 0.7587], ["Al", 0.2691, 0.1448, 0.7698], ["O", 0.4776, 0.468, 0.6433], ["O", 0.1104, 0.6815, 0.7091], ["O", 0.1961, 0.6843, 0.768], ["O", 0.4855, 0.9525, 0.962], ["O", 0.6684, 0.343, 0.9608], ["Al", 0.4889, 0.8004, 0.9442], ["O", 0.7371, 0.4427, 0.8629], ["O", 0.1331, 0.846, 0.9614], ["Dy", 0.3919, 0.0491, 0.8326], ["O", 0.8898, 0.692, 0.8635], ["Al", 0.8573, 0.8457, 0.6568], ["O", 0.6608, 0.1217, 0.8019], ["O", 0.2037, 0.8677, 0.6455], ["O", 0.6496, 0.278, 0.7588], ["O", 0.5174, 0.6658, 0.9223], ["Dy", 0.8033, 0.3056, 0.6685], ["Al", 0.3793, 0.6046, 0.8687], ["Dy", 0.7023, 0.7422, 0.8677], ["O", 0.6972, 0.8314, 0.6436], ["O", 0.5636, 0.7768, 0.7614], ["O", 0.389, 0.261, 0.744], ["O", 0.9911, 0.0107, 0.6436], ["Al", 0.4964, 0.9059, 0.8875], ["O", 0.4334, 0.1765, 0.7907], ["Al", 0.568, 0.3896, 0.9375], ["O", 0.3729, 0.232, 0.8475], ["Dy", 0.8557, 0.9251, 0.7306], ["O", 0.3226, 0.1271, 0.9609], ["O", 0.1733, 0.3022, 0.6407], ["Dy", 0.6417, 0.9058, 0.8018], ["Dy", 0.8344, 0.3392, 0.7923], ["O", 0.3414, 0.6466, 0.9602], ["O", 0.2361, 0.4418, 0.7296], ["O", 0.9275, 0.6876, 0.8063], ["Al", 0.5449, 0.1172, 0.7751], ["O", 0.6837, 0.3735, 0.6443], ["O", 0.8708, 0.0263, 0.7786], ["Dy", 0.2057, 0.7075, 0.8141], ["O", 0.5681, 0.2544, 0.913], ["O", 0.8615, 0.1753, 0.6418], ["Al", 0.3806, 0.5005, 0.938], ["O", 0.6396, 0.0241, 0.9097], ["Dy", 0.4182, 0.0459, 0.927], ["Al", 0.5356, 0.8769, 0.7348], ["O", 0.0828, 0.141, 0.7393], ["O", 0.5004, 0.019, 0.6462], ["O", 0.5326, 0.5096, 0.9609], ["O", 0.7063, 0.4584, 0.8034], ["O", 0.0071, 0.3294, 0.7734], ["O", 0.4087, 0.3705, 0.9172], ["O", 0.7911, 0.8222, 0.9104], ["Al", 0.8491, 0.5602, 0.8926], ["O", 0.4203, 0.8771, 0.8148], ["O", 0.8236, 0.6924, 0.9626], ["O", 0.9591, 0.2064, 0.9086]]}, "structure_after_r2scan": {"lattice_angstrom": [[9.567, 5.524, 0.0], [-9.567, 5.524, 0.0], [0.0, 0.0, 46.446]], "sites_fractional": [["Ga", 0.0023, 0.4994, 0.6056], ["Ga", 0.1721, 0.8367, 0.6053], ["Ga", 0.0029, 0.0007, 0.6029], ["Ga", 0.1688, 0.3336, 0.601], ["Ga", 0.3394, 0.6688, 0.6062], ["Ga", 0.3369, 0.1648, 0.6016], ["Ga", 0.5001, 0.4969, 0.6042], ["Ga", 0.6702, 0.8327, 0.6039], ["Ga", 0.5038, 0.0025, 0.6066], ["Ga", 0.6697, 0.3379, 0.6061], ["Ga", 0.8351, 0.6642, 0.6039], ["Ga", 0.8344, 0.165, 0.6015], ["N", 0.1703, 0.6679, 0.592], ["N", 0.3368, 0.9989, 0.5899], ["N", 0.1688, 0.1647, 0.589], ["N", 0.3362, 0.5019, 0.5904], ["N", 0.5044, 0.8362, 0.5914], ["N", 0.5032, 0.3332, 0.5899], ["N", 0.6661, 0.6631, 0.5903], ["N", 0.8358, 0.9983, 0.5892], ["N", 0.6682, 0.1694, 0.5911], ["N", 0.838, 0.5007, 0.5904], ["N", 0.0041, 0.8341, 0.591], ["N", 0.0029, 0.3352, 0.5895], ["Ga", 0.1671, 0.6667, 0.5493], ["Ga", 0.3339, 0.9992, 0.5482], ["Ga", 0.1667, 0.1659, 0.5474], ["Ga", 0.3345, 0.5014, 0.5483], ["Ga", 0.5005, 0.8342, 0.5491], ["Ga", 0.5014, 0.3339, 0.5482], ["Ga", 0.6664, 0.666, 0.5484], ["Ga", 0.8333, 0.9993, 0.5476], ["Ga", 0.6656, 0.1671, 0.5489], ["Ga", 0.8339, 0.4997, 0.5487], ["Ga", 0.0009, 0.8332, 0.5486], ["Ga", 0.0003, 0.3345, 0.5478], ["N", 0.0, 0.5, 0.5344], ["N", 0.1667, 0.8333, 0.5344], ["N", 0.0, 0.0, 0.5344], ["N", 0.1667, 0.3333, 0.5344], ["N", 0.3333, 0.6667, 0.5344], ["N", 0.3333, 0.1667, 0.5344], ["N", 0.5, 0.5, 0.5344], ["N", 0.6667, 0.8333, 0.5344], ["N", 0.5, 0.0, 0.5344], ["N", 0.6667, 0.3333, 0.5344], ["N", 0.8333, 0.6667, 0.5344], ["N", 0.8333, 0.1667, 0.5344], ["Ga", 0.0, 0.5, 0.4923], ["Ga", 0.1667, 0.8333, 0.4923], ["Ga", 0.0, 0.0, 0.4923], ["Ga", 0.1667, 0.3333, 0.4923], ["Ga", 0.3333, 0.6667, 0.4923], ["Ga", 0.3333, 0.1667, 0.4923], ["Ga", 0.5, 0.5, 0.4923], ["Ga", 0.6667, 0.8333, 0.4923], ["Ga", 0.5, 0.0, 0.4923], ["Ga", 0.6667, 0.3333, 0.4923], ["Ga", 0.8333, 0.6667, 0.4923], ["Ga", 0.8333, 0.1667, 0.4923], ["N", 0.1667, 0.6667, 0.4785], ["N", 0.3333, 1.0, 0.4785], ["N", 0.1667, 0.1667, 0.4785], ["N", 0.3333, 0.5, 0.4785], ["N", 0.5, 0.8333, 0.4785], ["N", 0.5, 0.3333, 0.4785], ["N", 0.6667, 0.6667, 0.4785], ["N", 0.8333, 1.0, 0.4785], ["N", 0.6667, 0.1667, 0.4785], ["N", 0.8333, 0.5, 0.4785], ["N", 0.0, 0.8333, 0.4785], ["N", 1.0, 0.3333, 0.4785], ["Ga", 0.1667, 0.6667, 0.4363], ["Ga", 0.3333, 1.0, 0.4363], ["Ga", 0.1667, 0.1667, 0.4363], ["Ga", 0.3333, 0.5, 0.4363], ["Ga", 0.5, 0.8333, 0.4363], ["Ga", 0.5, 0.3333, 0.4363], ["Ga", 0.6667, 0.6667, 0.4363], ["Ga", 0.8333, 1.0, 0.4363], ["Ga", 0.6667, 0.1667, 0.4363], ["Ga", 0.8333, 0.5, 0.4363], ["Ga", 0.0, 0.8333, 0.4363], ["Ga", 1.0, 0.3333, 0.4363], ["N", 0.0, 0.5, 0.4226], ["N", 0.1667, 0.8333, 0.4226], ["N", 0.0, 0.0, 0.4226], ["N", 0.1667, 0.3333, 0.4226], ["N", 0.3333, 0.6667, 0.4226], ["N", 0.3333, 0.1667, 0.4226], ["N", 0.5, 0.5, 0.4226], ["N", 0.6667, 0.8333, 0.4226], ["N", 0.5, 0.0, 0.4226], ["N", 0.6667, 0.3333, 0.4226], ["N", 0.8333, 0.6667, 0.4226], ["N", 0.8333, 0.1667, 0.4226], ["Ga", 0.0, 0.5, 0.3804], ["Ga", 0.1667, 0.8333, 0.3804], ["Ga", 0.0, 0.0, 0.3804], ["Ga", 0.1667, 0.3333, 0.3804], ["Ga", 0.3333, 0.6667, 0.3804], ["Ga", 0.3333, 0.1667, 0.3804], ["Ga", 0.5, 0.5, 0.3804], ["Ga", 0.6667, 0.8333, 0.3804], ["Ga", 0.5, 0.0, 0.3804], ["Ga", 0.6667, 0.3333, 0.3804], ["Ga", 0.8333, 0.6667, 0.3804], ["Ga", 0.8333, 0.1667, 0.3804], ["N", 0.1667, 0.6667, 0.3666], ["N", 0.3333, 1.0, 0.3666], ["N", 0.1667, 0.1667, 0.3666], ["N", 0.3333, 0.5, 0.3666], ["N", 0.5, 0.8333, 0.3666], ["N", 0.5, 0.3333, 0.3666], ["N", 0.6667, 0.6667, 0.3666], ["N", 0.8333, 1.0, 0.3666], ["N", 0.6667, 0.1667, 0.3666], ["N", 0.8333, 0.5, 0.3666], ["N", 0.0, 0.8333, 0.3666], ["N", 1.0, 0.3333, 0.3666], ["H", 0.3333, 1.0, 0.3447], ["H", 0.1667, 0.1667, 0.3447], ["H", 0.3333, 0.5, 0.3447], ["H", 0.5, 0.8333, 0.3447], ["H", 0.6667, 0.6667, 0.3447], ["H", 0.6667, 0.1667, 0.3447], ["H", 0.8333, 0.5, 0.3447], ["H", 0.0, 0.8333, 0.3447], ["H", 1.0, 0.3333, 0.3447], ["Ga", 0.9976, 0.5041, 0.9993], ["Ga", 0.1643, 0.8351, 0.0015], ["Ga", 0.9952, 0.0031, 0.0007], ["Ga", 0.1703, 0.3363, 0.9946], ["Ga", 0.3304, 0.6616, 0.0002], ["Ga", 0.3309, 0.1631, 0.0], ["Ga", 0.4996, 0.4989, 0.001], ["Ga", 0.6622, 0.8327, 0.0009], ["Ga", 0.4971, 0.9943, 1.0], ["Ga", 0.6645, 0.333, 0.9997], ["Ga", 0.8241, 0.668, 0.0028], ["Ga", 0.8283, 0.168, 0.9997], ["N", 0.1666, 0.6686, 0.0135], ["N", 0.3319, 0.9981, 0.0143], ["N", 0.1654, 0.1696, 0.0126], ["N", 0.3313, 0.4963, 0.0135], ["N", 0.4958, 0.8286, 0.0146], ["N", 0.4963, 0.3306, 0.0136], ["N", 0.6604, 0.6669, 0.0153], ["N", 0.8292, 0.0006, 0.0138], ["N", 0.6612, 0.1653, 0.0139], ["N", 0.8304, 0.5015, 0.014], ["N", 0.9962, 0.8353, 0.0145], ["N", 0.0021, 0.3367, 0.0112], ["Ga", 0.167, 0.6669, 0.0558], ["Ga", 0.3338, 0.0, 0.056], ["Ga", 0.167, 0.1684, 0.055], ["Ga", 0.3324, 0.4987, 0.0554], ["Ga", 0.4993, 0.8326, 0.0561], ["Ga", 0.4996, 0.3327, 0.0557], ["Ga", 0.6654, 0.6668, 0.0568], ["Ga", 0.8328, 0.0002, 0.0559], ["Ga", 0.6657, 0.1664, 0.0557], ["Ga", 0.833, 0.4996, 0.0559], ["Ga", 0.9998, 0.8341, 0.0563], ["Ga", 0.0015, 0.334, 0.0544], ["N", 0.0, 0.5, 0.0697], ["N", 0.1667, 0.8333, 0.0697], ["N", 0.0, 0.0, 0.0697], ["N", 0.1667, 0.3333, 0.0697], ["N", 0.3333, 0.6667, 0.0697], ["N", 0.3333, 0.1667, 0.0697], ["N", 0.5, 0.5, 0.0697], ["N", 0.6667, 0.8333, 0.0697], ["N", 0.5, 0.0, 0.0697], ["N", 0.6667, 0.3333, 0.0697], ["N", 0.8333, 0.6667, 0.0697], ["N", 0.8333, 0.1667, 0.0697], ["Ga", 0.0, 0.5, 0.1118], ["Ga", 0.1667, 0.8333, 0.1118], ["Ga", 0.0, 0.0, 0.1118], ["Ga", 0.1667, 0.3333, 0.1118], ["Ga", 0.3333, 0.6667, 0.1118], ["Ga", 0.3333, 0.1667, 0.1118], ["Ga", 0.5, 0.5, 0.1118], ["Ga", 0.6667, 0.8333, 0.1118], ["Ga", 0.5, 0.0, 0.1118], ["Ga", 0.6667, 0.3333, 0.1118], ["Ga", 0.8333, 0.6667, 0.1118], ["Ga", 0.8333, 0.1667, 0.1118], ["N", 0.1667, 0.6667, 0.1256], ["N", 0.3333, 1.0, 0.1256], ["N", 0.1667, 0.1667, 0.1256], ["N", 0.3333, 0.5, 0.1256], ["N", 0.5, 0.8333, 0.1256], ["N", 0.5, 0.3333, 0.1256], ["N", 0.6667, 0.6667, 0.1256], ["N", 0.8333, 1.0, 0.1256], ["N", 0.6667, 0.1667, 0.1256], ["N", 0.8333, 0.5, 0.1256], ["N", 0.0, 0.8333, 0.1256], ["N", 1.0, 0.3333, 0.1256], ["Ga", 0.1667, 0.6667, 0.1678], ["Ga", 0.3333, 1.0, 0.1678], ["Ga", 0.1667, 0.1667, 0.1678], ["Ga", 0.3333, 0.5, 0.1678], ["Ga", 0.5, 0.8333, 0.1678], ["Ga", 0.5, 0.3333, 0.1678], ["Ga", 0.6667, 0.6667, 0.1678], ["Ga", 0.8333, 1.0, 0.1678], ["Ga", 0.6667, 0.1667, 0.1678], ["Ga", 0.8333, 0.5, 0.1678], ["Ga", 0.0, 0.8333, 0.1678], ["Ga", 1.0, 0.3333, 0.1678], ["N", 0.0, 0.5, 0.1815], ["N", 0.1667, 0.8333, 0.1815], ["N", 0.0, 0.0, 0.1815], ["N", 0.1667, 0.3333, 0.1815], ["N", 0.3333, 0.6667, 0.1815], ["N", 0.3333, 0.1667, 0.1815], ["N", 0.5, 0.5, 0.1815], ["N", 0.6667, 0.8333, 0.1815], ["N", 0.5, 0.0, 0.1815], ["N", 0.6667, 0.3333, 0.1815], ["N", 0.8333, 0.6667, 0.1815], ["N", 0.8333, 0.1667, 0.1815], ["Ga", 0.0, 0.5, 0.2237], ["Ga", 0.1667, 0.8333, 0.2237], ["Ga", 0.0, 0.0, 0.2237], ["Ga", 0.1667, 0.3333, 0.2237], ["Ga", 0.3333, 0.6667, 0.2237], ["Ga", 0.3333, 0.1667, 0.2237], ["Ga", 0.5, 0.5, 0.2237], ["Ga", 0.6667, 0.8333, 0.2237], ["Ga", 0.5, 0.0, 0.2237], ["Ga", 0.6667, 0.3333, 0.2237], ["Ga", 0.8333, 0.6667, 0.2237], ["Ga", 0.8333, 0.1667, 0.2237], ["N", 0.1667, 0.6667, 0.2375], ["N", 0.3333, 1.0, 0.2375], ["N", 0.1667, 0.1667, 0.2375], ["N", 0.3333, 0.5, 0.2375], ["N", 0.5, 0.8333, 0.2375], ["N", 0.5, 0.3333, 0.2375], ["N", 0.6667, 0.6667, 0.2375], ["N", 0.8333, 1.0, 0.2375], ["N", 0.6667, 0.1667, 0.2375], ["N", 0.8333, 0.5, 0.2375], ["N", 0.0, 0.8333, 0.2375], ["N", 1.0, 0.3333, 0.2375], ["H", 0.3333, 1.0, 0.2594], ["H", 0.1667, 0.1667, 0.2594], ["H", 0.3333, 0.5, 0.2594], ["H", 0.5, 0.8333, 0.2594], ["H", 0.6667, 0.6667, 0.2594], ["H", 0.6667, 0.1667, 0.2594], ["H", 0.8333, 0.5, 0.2594], ["H", 0.0, 0.8333, 0.2594], ["H", 1.0, 0.3333, 0.2594], ["Al", 0.8188, 0.5328, 0.8339], ["O", 0.526, 0.5907, 0.6998], ["O", 0.2437, 0.4915, 0.8998], ["O", 0.1717, 0.0176, 0.9108], ["O", 0.6515, 0.9146, 0.7139], ["Dy", 0.0347, 0.4103, 0.8651], ["O", 0.1505, 0.8787, 0.8315], ["Dy", 0.1561, 0.2432, 0.9047], ["O", 0.3336, 0.1622, 0.6423], ["O", 0.1425, 0.9426, 0.7661], ["Dy", 0.0452, 0.4866, 0.739], ["Al", 0.3954, 0.2116, 0.7092], ["O", 0.7466, 0.8271, 0.8284], ["O", 0.1347, 0.161, 0.7931], ["Dy", 0.101, 0.8286, 0.877], ["O", 0.6488, 0.8208, 0.9606], ["Al", 0.7072, 0.3828, 0.7325], ["O", 0.3506, 0.6728, 0.6456], ["O", 0.9833, 0.6888, 0.9142], ["O", 0.2821, 0.2668, 0.6919], ["O", 0.8362, 0.3777, 0.7109], ["O", 0.4921, 0.7661, 0.8666], ["O", 0.8311, 0.7531, 0.7636], ["O", 0.9073, 0.4372, 0.9012], ["O", 0.0076, 0.237, 0.6888], ["O", 0.2387, 0.5291, 0.8375], ["O", 0.8186, 0.7908, 0.6926], ["Al", 0.3458, 0.0197, 0.6592], ["Dy", 0.1499, 0.6054, 0.9214], ["Al", 0.9636, 0.6861, 0.9506], ["Dy", 0.6571, 0.5298, 0.6747], ["O", 0.3914, 0.9812, 0.8774], ["O", 0.1433, 0.656, 0.874], ["Al", 0.5297, 0.3481, 0.7795], ["Dy", 0.2762, 0.3393, 0.8254], ["O", 0.9998, 0.553, 0.9609], ["Al", 0.1393, 0.262, 0.7133], ["O", 0.0009, 0.0176, 0.96], ["O", 0.3662, 0.7633, 0.7074], ["Dy", 0.5279, 0.7633, 0.6773], ["O", 0.4444, 0.9504, 0.7515], ["Al", 0.0034, 0.1697, 0.6554], ["O", 0.1189, 0.2659, 0.8609], ["Dy", 0.8218, 0.005, 0.9318], ["O", 0.4662, 0.5147, 0.8598], ["Al", 0.6736, 0.6796, 0.9369], ["O", 0.358, 0.8024, 0.9168], ["O", 0.6328, 0.4846, 0.7519], ["Dy", 0.1759, 0.6733, 0.6689], ["Al", 0.1415, 0.0029, 0.9479], ["O", 0.2085, 0.3608, 0.9551], ["Dy", 0.5024, 0.3469, 0.8764], ["O", 0.9276, 0.4497, 0.8296], ["Al", 0.9969, 0.1582, 0.7713], ["Dy", 0.9536, 0.8778, 0.8007], ["O", 0.4186, 0.4159, 0.7879], ["Dy", 0.7603, 0.2513, 0.9255], ["O", 0.3348, 0.0403, 0.6966], ["O", 0.8327, 0.6819, 0.643], ["O", 0.5746, 0.3372, 0.7034], ["O", 0.805, 0.1561, 0.9612], ["Al", 0.7928, 0.5856, 0.7755], ["Dy", 0.4393, 0.524, 0.744], ["O", 0.0062, 0.4938, 0.6457], ["O", 0.6831, 0.5323, 0.915], ["Dy", 0.2165, 0.834, 0.7369], ["Al", 0.321, 0.3078, 0.6554], ["O", 0.858, 0.4817, 0.76], ["Al", 0.2447, 0.1214, 0.771], ["O", 0.4747, 0.4604, 0.6442], ["O", 0.0829, 0.6605, 0.7096], ["O", 0.166, 0.6649, 0.768], ["O", 0.474, 0.9463, 0.9617], ["O", 0.6591, 0.3377, 0.9605], ["Al", 0.4807, 0.7966, 0.9435], ["O", 0.7153, 0.4296, 0.8639], ["O", 0.1248, 0.8411, 0.9611], ["Dy", 0.3709, 0.0263, 0.8323], ["O", 0.8744, 0.6776, 0.8635], ["Al", 0.8476, 0.837, 0.6571], ["O", 0.6316, 0.0923, 0.8014], ["O", 0.1993, 0.8586, 0.6456], ["O", 0.6214, 0.2507, 0.7592], ["O", 0.5077, 0.66, 0.9217], ["Dy", 0.826, 0.3154, 0.6677], ["Al", 0.3561, 0.5863, 0.8677], ["Dy", 0.6781, 0.7196, 0.8685], ["O", 0.692, 0.8289, 0.6433], ["O", 0.5257, 0.7457, 0.7611], ["O", 0.3543, 0.2359, 0.7442], ["O", 0.9849, 0.0039, 0.6446], ["Al", 0.477, 0.888, 0.8873], ["O", 0.4059, 0.1487, 0.7903], ["Al", 0.5552, 0.3811, 0.9373], ["O", 0.3548, 0.2134, 0.8462], ["Dy", 0.8258, 0.8983, 0.7323], ["O", 0.3119, 0.1223, 0.9607], ["O", 0.1686, 0.2966, 0.6404], ["Dy", 0.611, 0.8757, 0.8015], ["Dy", 0.8067, 0.3121, 0.793], ["O", 0.3365, 0.6411, 0.9602], ["O", 0.213, 0.4227, 0.7312], ["O", 0.909, 0.6626, 0.8066], ["Al", 0.5166, 0.088, 0.7745], ["O", 0.6895, 0.3699, 0.6451], ["O", 0.8427, 0.9993, 0.7792], ["Dy", 0.1753, 0.6851, 0.8144], ["O", 0.5519, 0.2417, 0.9134], ["O", 0.8586, 0.1698, 0.6405], ["Al", 0.3709, 0.4967, 0.9381], ["O", 0.6207, 0.0017, 0.9103], ["Dy", 0.3999, 0.0326, 0.9266], ["Al", 0.4986, 0.8455, 0.7341], ["O", 0.0384, 0.1179, 0.7368], ["O", 0.4917, 0.0152, 0.6456], ["O", 0.5237, 0.5054, 0.9607], ["O", 0.682, 0.4352, 0.8045], ["O", 0.9773, 0.3041, 0.7733], ["O", 0.3956, 0.3621, 0.9176], ["O", 0.7795, 0.813, 0.91], ["Al", 0.8319, 0.5485, 0.893], ["O", 0.3914, 0.8502, 0.8144], ["O", 0.8155, 0.6879, 0.9626], ["O", 0.9408, 0.2006, 0.9084]]}, "definitions": "The barrier for holes is the channel's valence edge less the insulator's, and that for electrons is the insulator's conduction edge less the channel's. By our own rule, the glass's valence edge passes over one filled level for every 20 anions, which in oxides usually puts it 0.2 to 0.7 eV under the highest, and with nitrogen can put it further. Its conduction edge passes over up to as many empty levels that are spread over fewer than ten atoms.", "run_times": ["r²SCAN and HSE06 on the channel's crystal in our DFT code (4 atoms): 11 s on 16 vCPUs (Intel Xeon).", "melt, quench and vibrations of the glass with PET-MAD, 6 runs (110 atoms): 908 to 1,233 s each on 4 vCPUs (Intel Xeon).", "r²SCAN relaxation of the glass in our DFT code, 6 runs (110 atoms): 151 to 735 s each on 16 vCPUs (AMD EPYC, Intel Xeon).", "levels of the glass in our DFT code, once with HSE06 and twice with dielectric-dependent PBE0, 6 runs (110 atoms): 207 to 403 s each on 16 vCPUs (AMD EPYC, Intel Xeon).", "melt and quench of the insulator on the channel with PET-MAD, 10 runs (292 atoms): 682 to 1,848 s each on 16 vCPUs (AMD EPYC, Intel Xeon).", "r²SCAN relaxation of the stack in our DFT code, 10 runs (382 atoms): 296 to 833 s each on 16 vCPUs (AMD EPYC, Intel Xeon)."]}